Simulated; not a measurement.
{"formula": "Ca3Ga3TaSi2O14", "space_group": "P321", "property": "relaxed structure and ground state", "method": {"name": "r²SCAN", "program": "dft", "spin_orbit_shift_from": {"band gap": "r²SCAN+SOC", "formation energy": "r²SCAN+SOC"}, "in_general": "The crystal is relaxed with density functional theory in a plane-wave PAW code, using r²SCAN, a meta-GGA functional, with spin. DFT starts from a learned potential's guess (PET-MAD or PET-OMat) where that lies near the starting structure, and from the starting structure too where the guess goes far. A few collinear magnetic orders are tried wherever a moment survives, and the relaxation keeps the starting symmetry unless such an order lowers it. All this is at 0 K, for perfectly ordered crystals, without zero-point energy, spin–orbit coupling, a Hubbard U or long-range dispersion forces."}, "values": {"volume_Å3_per_atom": 12.31, "density_g_per_cm3": 4.63, "formation_energy_eV_per_atom": -2.907, "cohesive_energy_eV_per_atom": 6.03, "band_gap_eV": 4.76, "least_direct_gap_eV": 4.85, "formation_energy_with_spin_orbit_eV_per_atom": -2.907, "band_gap_with_spin_orbit_eV": 4.74, "magnetic_order": "none"}, "structure": {"cell": {"a": 8.105, "c": 4.978}, "sites": [["Ca", "3e", 0.4234, 0, 0], ["Ga", "3f", 0.7448, 0, 0.5], ["Ta", "1a", 0, 0, 0], ["Si", "2d", "1/3", "2/3", 0.5511], ["O", "2d", "1/3", "2/3", 0.2304], ["O", "6g", 0.0846, 0.2252, 0.2361], ["O", "6g", 0.1554, 0.679, 0.6903]], "relaxed_in": "r²SCAN", "starting_structure": "a measured one from the Crystallography Open Database", "before_relaxation": {"space_group": "P321", "cell": {"a": 8.108, "c": 4.985}, "sites": [["Ca", "3e", 0.4241, 0, 0], ["Ga", "3f", 0.7457, 0, 0.5], ["Ta", "1a", 0, 0, 0], ["Si", "2d", "1/3", "2/3", 0.5502], ["O", "2d", "1/3", "2/3", 0.2305], ["O", "6g", 0.0849, 0.225, 0.2367], ["O", "6g", 0.1572, 0.6806, 0.6871]]}}, "measured": ["Measured at an unlisted temperature: a = 8.108 Å and c = 4.985 Å (Zeitschrift für Kristallographie - New Crystal Structures 218, 389, 2003; COD 8100499). The relaxed volume is 0.2% smaller. In the measured cell, the relaxed fractional coordinates put every atom within 0.03 Å of its measured place."], "notes_on_the_results": {"notes": ["Relaxed Ca₃Ga₃TaSi₂O₁₄: space group P321, 23 atoms in the primitive cell, 12.31 Å³ per atom, 4.63 g/cm³", "Neighbours: Ca has 8 O (4 at 2.35 to 2.38 and 4 at 2.68 to 2.87 Å). Ga has 4 O (2 at 1.83 and 2 at 1.86 Å) [GaO₄ tetrahedron, angles 102 to 127°]. Ta has 6 O at 1.98 Å [TaO₆ octahedron, angles 83 to 101°]. Si has 4 O (1 at 1.60 and 3 at 1.65 Å) [SiO₄ tetrahedron, angles 104 to 115°]. O1 has 1 Si at 1.60 Å and 3 Ca at 2.68 Å. O2 has 1 Ga at 1.83 Å, 1 Ta at 1.98 Å (Ga–O–Ta 116°) and 1 Ca at 2.35 Å. O3 has 1 Si at 1.65 Å, 1 Ga at 1.86 Å (Si–O–Ga 123°) and 2 Ca at 2.38 and 2.87 Å. The shortest Ga–Si distance is 3.08 Å, Ga–Ta 3.24 Å, Ca–Si 3.29 Å, Ca–Ta 3.43 Å, Ga–Ga 3.58 Å and Ca–Ga 3.60 Å.", "Formation energy: −2.907 eV per atom, from fcc Ca (space group Fm-3m), α-Ga (space group Cmce), bcc Ta (space group Im-3m), Si (space group Fd-3m) and O₂ molecules.", "Magnetism: no moments survive from a start with parallel spins.", "Band gap (r²SCAN): 4.76 eV, indirect, from a point near k = (0, 0, 0.33) to Γ. The least direct gap is 4.85 eV, at Γ. Here k is in the reciprocal axes of the conventional cell.", "Band gap in r²SCAN, with spin–orbit coupling: 4.74 eV, against 4.76 eV without it. With it the least direct gap is 4.83 eV.", "In r²SCAN the coupling hardly changes the formation energy."]}, "run_times": {"this_calculation": ["The learned potential PET-MAD, first guess at the structure, which DFT may not use (23 atoms): 10 s on 4 vCPUs (AMD EPYC).", "r²SCAN single point, 3 runs (23 atoms): from 8 s (36 k-points) to 55 s (36 k-points, spin-polarised) on 4 vCPUs, summing to 88 s.", "r²SCAN relaxation (23 atoms, 36 k-points, 7 steps): 59 s on 4 vCPUs (AMD EPYC).", "r²SCAN single point with band energies, 2 runs (23 atoms, 36 k-points): 20 s (bands at 16 k-points) and 53 s (bands at 55 k-points) on 4 vCPUs.", "r²SCAN+SOC single point with band energies (23 atoms, 36 k-points, bands at 9 k-points): 1.9 min on 4 vCPUs (Intel Xeon 6975P-C).", "Together these used 23 vCPU-minutes."]}}